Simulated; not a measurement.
{"formula": "LaRuZn", "space_group": "P-62m", "property": "electric field gradients and quadrupole couplings", "method": {"name": "r²SCAN", "program": "dft", "known_error": "In our tests on 74 crystals, 83 quadrupole couplings of various elements lay typically 10% from the measured ones, and within 25% four times in five, though small ones can be far off."}, "notes": ["The gradients are for atoms at rest. Vzz is the tensor's principal value of largest size. A coupling is the size of eQVzz/h, for the isotope's tabulated quadrupole moment Q (Stone, IAEA, INDC(NDS)-0833, 2021). A site's number counts its element's sites in the structure's order."], "caution": "Some of these results are doubtful; see the notes after them.", "structure": {"cell": {"a": 7.013, "c": 4.227}, "sites": [["La", "3f", 0.4174, 0, 0], ["Ru", "1a", 0, 0, 0], ["Ru", "2d", "1/3", "2/3", 0.5], ["Zn", "3g", 0.7704, 0, 0.5]], "relaxed_in": "r²SCAN", "starting_structure": "a calculated one from the Alexandria database"}, "values": {"sites": {"La": {"Vzz_1e21_V_per_m2": 9.98, "asymmetry": 0.55, "Vzz_axis": "at right angles to c", "isotope": "139La", "quadrupole_coupling_size_MHz": 49.7, "highest_NQR_line_MHz": 10.3}, "Ru1": {"Vzz_1e21_V_per_m2": -8.92, "asymmetry": 0.0, "isotope": "101Ru", "quadrupole_coupling_size_MHz": 99.2, "highest_NQR_line_MHz": 29.8}, "Ru2": {"Vzz_1e21_V_per_m2": 3.99, "asymmetry": 0.0, "isotope": "101Ru", "quadrupole_coupling_size_MHz": 44.4, "highest_NQR_line_MHz": 13.3}, "Zn": {"Vzz_1e21_V_per_m2": -2.06, "asymmetry": 0.68, "isotope": "67Zn", "quadrupole_coupling_size_MHz": 6.09, "highest_NQR_line_MHz": 1.7}}}, "ground_state": {"method": "r²SCAN", "program": "dft", "energy_above_hull_meV_per_atom": 92, "magnetic_order": "none"}, "notes_on_the_results": {"notes": ["At Ru1, Ru2 and Zn, a coarser mesh of k-points may change the gradient by up to a quarter, or by 0.04 × 10²¹ V/m² where it is small."]}, "run_times": {"this_property": ["r²SCAN single point with electric field gradients (9 atoms, 2,736 k-points): 13 s on 16 vCPUs (AMD EPYC).", "r²SCAN single point with electric field gradients (9 atoms, 1,215 k-points): 65 s on 4 vCPUs (Intel Xeon).", "Together these used 7.8 vCPU-minutes."]}}